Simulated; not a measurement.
{"series": "a molecule that passivates one dangling bond and frees an H atom (at H110, a dangling bond on Ge, backed by three O) in a stack of nitrided GeO₂ on Ge(001), by the molecule", "what_changes": "the molecule", "about": "These values are gathered from the members' own records, and the series may have further members that aren't given here. A pair of members is compared in the methods that have both. The methods disagree on it if two put it in opposite orders, each by more than any stated margin, and it's otherwise too close to tell if one is within that margin. Signs are counted likewise. A percentage is null where the mean size is within the margin. Agreement between methods doesn't show that they're right.", "quantities": [{"quantity": "the barrier from the start, in eV", "methods_and_checks": ["Plane-wave PAW DFT, with waves that fade out about a cutoff of 510 eV and end at 561, the one k-point (¼, ¼, ¼) and 0.01 eV of Gaussian smearing. A learned potential proposed each route, and r²SCAN and HSE06 each relaxed its ends and its elastic band, unless a member's note says otherwise. The other hybrids are single points on HSE06's path, and the other functionals on r²SCAN's. Each member has its own lowest route, so the partner atoms can differ, as well as what the series changes. A route has a start and an end. Each is this route's own local minimum, with the reactants or the products side by side, and their lowest form can lie well under it. A site alone was relaxed once from the clean stack's structure, with no search for lower forms. Against 10 measured activation energies of H₂'s reaction with dangling bonds and of the H's loss, with zero-point terms, HSE06 was 0.35 eV off on average (16% of their size). That missed our marks, but beat predicting no change between like cases. The others' mean misses were: HISS 0.36 eV (17%), r²SCAN 0.39 eV (18%). At the Si and Ge of a channel, its barriers counted from H₂ in the gas were on average 0.33 eV too low (21%), and its energies to free an H atom 0.48 eV too high (18%). Some of the measured barriers count from H₂ dissolved in the oxide, which could move that first error by 0.1 eV (6%) either way. Those are all in Si, SiGe, SiC or SiO₂, and no other material's, passivant's or step's energy was checked."], "members": [{"member": "HCl", "note": "In HSE06 and r²SCAN the H that is given off ends bonded to Ge123, and not as a free atom.", "HSE06": 0.91, "HISS": 0.93, "LC-ωPBE": 1.01, "r²SCAN": 0.87, "r²SCAN+rVV10": 0.86, "RPBE": 0.99}, {"member": "HF", "note": "In HSE06 and r²SCAN the H that is given off ends bonded to Ge15, and not as a free atom. In HSE06 the program warned that an end may lie above its minimum, which would make the barrier from it too low. In HSE06 the path passes a well of at least 0.47 eV, so it is more than one step, and only one of its tops was climbed. In HSE06 the path dips at least 0.10 eV under its end on that side of the top, so the barrier from that dip is higher.", "HSE06": 1.73, "HISS": 1.81, "LC-ωPBE": 1.72, "r²SCAN": 1.62, "r²SCAN+rVV10": 1.61, "RPBE": 1.69}, {"member": "H₂", "note": "In HSE06 and r²SCAN the end reacted as it relaxed, so it was relaxed again with H194–H195 held apart, at about a learned potential's distance. It is no minimum, and energies that count from it depend on that distance. In HSE06 and r²SCAN the program warned that the band's barrier is doubtful. In HSE06 and r²SCAN no point of the path is higher than its end, which stands for the top.", "HSE06": 0.94, "HISS": 0.82, "LC-ωPBE": 0.83, "r²SCAN": 0.97, "r²SCAN+rVV10": 0.96, "RPBE": 1.21}, {"member": "H₂O", "note": "In HSE06 and r²SCAN the H that is given off ends bonded to Ge15, and not as a free atom. In HSE06 the program warned that an end may lie above its minimum, which would make the barrier from it too low. In HSE06 the path passes a well of at least 0.32 eV, so it is more than one step, and only one of its tops was climbed. In HSE06 the path dips at least 0.27 eV under its end on that side of the top, so the barrier from that dip is higher.", "HSE06": 1.69, "HISS": 1.76, "LC-ωPBE": 1.68, "r²SCAN": 1.61, "r²SCAN+rVV10": 1.6, "RPBE": 1.74}], "agreement": {"margin": 0.05, "all methods": {"on_each_member's_sign": {"agree": 4, "disagree": 0}, "on_each_pair's_order": {"agree": 4, "disagree": 1, "too_close_to_tell": 1}}, "HISS against HSE06": {"on_each_member's_sign": {"agree": 4, "disagree": 0}, "on_each_pair's_order": {"agree": 4, "disagree": 0, "too_close_to_tell": 2}, "mean_difference": 0.0125, "mean_absolute_difference_as_percent_of_the_mean_size": 5.5, "mean_absolute_difference_in_changes_between_members_as_percent_of_their_mean_size": 20.2}, "LC-ωPBE against HSE06": {"on_each_member's_sign": {"agree": 4, "disagree": 0}, "on_each_pair's_order": {"agree": 4, "disagree": 0, "too_close_to_tell": 2}, "mean_difference": -0.0075, "mean_absolute_difference_as_percent_of_the_mean_size": 4.4, "mean_absolute_difference_in_changes_between_members_as_percent_of_their_mean_size": 19.6}, "r²SCAN against HSE06": {"on_each_member's_sign": {"agree": 4, "disagree": 0}, "on_each_pair's_order": {"agree": 4, "disagree": 0, "too_close_to_tell": 2}, "mean_difference": -0.05, "mean_absolute_difference_as_percent_of_the_mean_size": 4.9, "mean_absolute_difference_in_changes_between_members_as_percent_of_their_mean_size": 14.3}, "r²SCAN+rVV10 against HSE06": {"on_each_member's_sign": {"agree": 4, "disagree": 0}, "on_each_pair's_order": {"agree": 4, "disagree": 0, "too_close_to_tell": 2}, "mean_difference": -0.06, "mean_absolute_difference_as_percent_of_the_mean_size": 5.3, "mean_absolute_difference_in_changes_between_members_as_percent_of_their_mean_size": 14.3}, "RPBE against HSE06": {"on_each_member's_sign": {"agree": 4, "disagree": 0}, "on_each_pair's_order": {"agree": 4, "disagree": 0, "too_close_to_tell": 2}, "mean_difference": 0.09, "mean_absolute_difference_as_percent_of_the_mean_size": 8.3, "mean_absolute_difference_in_changes_between_members_as_percent_of_their_mean_size": 29.9}}}, {"quantity": "the reverse barrier, in eV", "methods_and_checks": ["Plane-wave PAW DFT, with waves that fade out about a cutoff of 510 eV and end at 561, the one k-point (¼, ¼, ¼) and 0.01 eV of Gaussian smearing. A learned potential proposed each route, and r²SCAN and HSE06 each relaxed its ends and its elastic band, unless a member's note says otherwise. The other hybrids are single points on HSE06's path, and the other functionals on r²SCAN's. Each member has its own lowest route, so the partner atoms can differ, as well as what the series changes. A route has a start and an end. Each is this route's own local minimum, with the reactants or the products side by side, and their lowest form can lie well under it. A site alone was relaxed once from the clean stack's structure, with no search for lower forms. Against 10 measured activation energies of H₂'s reaction with dangling bonds and of the H's loss, with zero-point terms, HSE06 was 0.35 eV off on average (16% of their size). That missed our marks, but beat predicting no change between like cases. The others' mean misses were: HISS 0.36 eV (17%), r²SCAN 0.39 eV (18%). At the Si and Ge of a channel, its barriers counted from H₂ in the gas were on average 0.33 eV too low (21%), and its energies to free an H atom 0.48 eV too high (18%). Some of the measured barriers count from H₂ dissolved in the oxide, which could move that first error by 0.1 eV (6%) either way. Those are all in Si, SiGe, SiC or SiO₂, and no other material's, passivant's or step's energy was checked."], "members": [{"member": "HCl", "note": "In HSE06 and r²SCAN the H that is given off ends bonded to Ge123, and not as a free atom.", "HSE06": 1.19, "HISS": 1.31, "LC-ωPBE": 1.43, "r²SCAN": 1.1, "r²SCAN+rVV10": 1.08, "RPBE": 1.1}, {"member": "HF", "note": "In HSE06 and r²SCAN the H that is given off ends bonded to Ge15, and not as a free atom. In HSE06 the program warned that an end may lie above its minimum, which would make the barrier from it too low. In HSE06 the path passes a well of at least 0.47 eV, so it is more than one step, and only one of its tops was climbed. In HSE06 the path dips at least 0.10 eV under its end on that side of the top, so the barrier from that dip is higher.", "HSE06": 1.73, "HISS": 1.91, "LC-ωPBE": 1.87, "r²SCAN": 1.7, "r²SCAN+rVV10": 1.68, "RPBE": 1.57}, {"member": "H₂", "note": "In HSE06 and r²SCAN the end reacted as it relaxed, so it was relaxed again with H194–H195 held apart, at about a learned potential's distance. It is no minimum, and energies that count from it depend on that distance. In HSE06 and r²SCAN the program warned that the band's barrier is doubtful. In HSE06 and r²SCAN no point of the path is higher than its end, which stands for the top.", "HSE06": 0.0, "HISS": 0.0, "LC-ωPBE": 0.0, "r²SCAN": 0.0, "r²SCAN+rVV10": 0.0, "RPBE": 0.0}, {"member": "H₂O", "note": "In HSE06 and r²SCAN the H that is given off ends bonded to Ge15, and not as a free atom. In HSE06 the program warned that an end may lie above its minimum, which would make the barrier from it too low. In HSE06 the path passes a well of at least 0.32 eV, so it is more than one step, and only one of its tops was climbed. In HSE06 the path dips at least 0.27 eV under its end on that side of the top, so the barrier from that dip is higher.", "HSE06": 1.55, "HISS": 1.74, "LC-ωPBE": 1.72, "r²SCAN": 1.5, "r²SCAN+rVV10": 1.49, "RPBE": 1.4}], "agreement": {"margin": 0.05, "all methods": {"on_each_member's_sign": {"agree": 3, "disagree": 0, "too_close_to_tell": 1}, "on_each_pair's_order": {"agree": 6, "disagree": 0}}, "HISS against HSE06": {"on_each_member's_sign": {"agree": 3, "disagree": 0, "too_close_to_tell": 1}, "on_each_pair's_order": {"agree": 6, "disagree": 0}, "mean_difference": 0.122, "mean_absolute_difference_as_percent_of_the_mean_size": 11.0, "mean_absolute_difference_in_changes_between_members_as_percent_of_their_mean_size": 11.4}, "LC-ωPBE against HSE06": {"on_each_member's_sign": {"agree": 3, "disagree": 0, "too_close_to_tell": 1}, "on_each_pair's_order": {"agree": 6, "disagree": 0}, "mean_difference": 0.138, "mean_absolute_difference_as_percent_of_the_mean_size": 12.3, "mean_absolute_difference_in_changes_between_members_as_percent_of_their_mean_size": 13.5}, "r²SCAN against HSE06": {"on_each_member's_sign": {"agree": 3, "disagree": 0, "too_close_to_tell": 1}, "on_each_pair's_order": {"agree": 6, "disagree": 0}, "mean_difference": -0.0425, "mean_absolute_difference_as_percent_of_the_mean_size": 3.8, "mean_absolute_difference_in_changes_between_members_as_percent_of_their_mean_size": 5.2}, "r²SCAN+rVV10 against HSE06": {"on_each_member's_sign": {"agree": 3, "disagree": 0, "too_close_to_tell": 1}, "on_each_pair's_order": {"agree": 6, "disagree": 0}, "mean_difference": -0.055, "mean_absolute_difference_as_percent_of_the_mean_size": 4.9, "mean_absolute_difference_in_changes_between_members_as_percent_of_their_mean_size": 6.1}, "RPBE against HSE06": {"on_each_member's_sign": {"agree": 3, "disagree": 0, "too_close_to_tell": 1}, "on_each_pair's_order": {"agree": 6, "disagree": 0}, "mean_difference": -0.1, "mean_absolute_difference_as_percent_of_the_mean_size": 8.9, "mean_absolute_difference_in_changes_between_members_as_percent_of_their_mean_size": 9.7}}}, {"quantity": "the reaction energy, in eV", "methods_and_checks": ["Plane-wave PAW DFT, with waves that fade out about a cutoff of 510 eV and end at 561, the one k-point (¼, ¼, ¼) and 0.01 eV of Gaussian smearing. A learned potential proposed each route, and r²SCAN and HSE06 each relaxed its ends and its elastic band, unless a member's note says otherwise. The other hybrids are single points on HSE06's path, and the other functionals on r²SCAN's. Each member has its own lowest route, so the partner atoms can differ, as well as what the series changes. A route has a start and an end. Each is this route's own local minimum, with the reactants or the products side by side, and their lowest form can lie well under it. A site alone was relaxed once from the clean stack's structure, with no search for lower forms. Against 10 measured activation energies of H₂'s reaction with dangling bonds and of the H's loss, with zero-point terms, HSE06 was 0.35 eV off on average (16% of their size). That missed our marks, but beat predicting no change between like cases. The others' mean misses were: HISS 0.36 eV (17%), r²SCAN 0.39 eV (18%). At the Si and Ge of a channel, its barriers counted from H₂ in the gas were on average 0.33 eV too low (21%), and its energies to free an H atom 0.48 eV too high (18%). Some of the measured barriers count from H₂ dissolved in the oxide, which could move that first error by 0.1 eV (6%) either way. Those are all in Si, SiGe, SiC or SiO₂, and no other material's, passivant's or step's energy was checked."], "members": [{"member": "HCl", "note": "In HSE06 and r²SCAN the H that is given off ends bonded to Ge123, and not as a free atom.", "HSE06": -0.28, "HISS": -0.38, "LC-ωPBE": -0.42, "r²SCAN": -0.24, "r²SCAN+rVV10": -0.22, "RPBE": -0.11}, {"member": "HF", "note": "In HSE06 and r²SCAN the H that is given off ends bonded to Ge15, and not as a free atom. In HSE06 the program warned that an end may lie above its minimum, which would make the barrier from it too low. In HSE06 the path passes a well of at least 0.47 eV, so it is more than one step, and only one of its tops was climbed. In HSE06 the path dips at least 0.10 eV under its end on that side of the top, so the barrier from that dip is higher.", "HSE06": 0.0, "HISS": -0.11, "LC-ωPBE": -0.15, "r²SCAN": -0.08, "r²SCAN+rVV10": -0.07, "RPBE": 0.12}, {"member": "H₂", "note": "In HSE06 and r²SCAN the end reacted as it relaxed, so it was relaxed again with H194–H195 held apart, at about a learned potential's distance. It is no minimum, and energies that count from it depend on that distance. In HSE06 and r²SCAN the program warned that the band's barrier is doubtful. In HSE06 and r²SCAN no point of the path is higher than its end, which stands for the top.", "HSE06": 0.94, "HISS": 0.82, "LC-ωPBE": 0.83, "r²SCAN": 0.97, "r²SCAN+rVV10": 0.96, "RPBE": 1.21}, {"member": "H₂O", "note": "In HSE06 and r²SCAN the H that is given off ends bonded to Ge15, and not as a free atom. In HSE06 the program warned that an end may lie above its minimum, which would make the barrier from it too low. In HSE06 the path passes a well of at least 0.32 eV, so it is more than one step, and only one of its tops was climbed. In HSE06 the path dips at least 0.27 eV under its end on that side of the top, so the barrier from that dip is higher.", "HSE06": 0.14, "HISS": 0.02, "LC-ωPBE": -0.04, "r²SCAN": 0.11, "r²SCAN+rVV10": 0.11, "RPBE": 0.34}], "agreement": {"margin": 0.05, "all methods": {"on_each_member's_sign": {"agree": 2, "disagree": 1, "too_close_to_tell": 1}, "on_each_pair's_order": {"agree": 6, "disagree": 0}}, "HISS against HSE06": {"on_each_member's_sign": {"agree": 2, "disagree": 0, "too_close_to_tell": 2}, "on_each_pair's_order": {"agree": 6, "disagree": 0}, "mean_difference": -0.112, "mean_absolute_difference_as_percent_of_the_mean_size": 33.1, "mean_absolute_difference_in_changes_between_members_as_percent_of_their_mean_size": 1.8}, "LC-ωPBE against HSE06": {"on_each_member's_sign": {"agree": 2, "disagree": 0, "too_close_to_tell": 2}, "on_each_pair's_order": {"agree": 6, "disagree": 0}, "mean_difference": -0.145, "mean_absolute_difference_as_percent_of_the_mean_size": 42.6, "mean_absolute_difference_in_changes_between_members_as_percent_of_their_mean_size": 5.8}, "r²SCAN against HSE06": {"on_each_member's_sign": {"agree": 3, "disagree": 0, "too_close_to_tell": 1}, "on_each_pair's_order": {"agree": 6, "disagree": 0}, "mean_difference": -0.01, "mean_absolute_difference_as_percent_of_the_mean_size": 13.2, "mean_absolute_difference_in_changes_between_members_as_percent_of_their_mean_size": 11.1}, "r²SCAN+rVV10 against HSE06": {"on_each_member's_sign": {"agree": 3, "disagree": 0, "too_close_to_tell": 1}, "on_each_pair's_order": {"agree": 6, "disagree": 0}, "mean_difference": -0.005, "mean_absolute_difference_as_percent_of_the_mean_size": 13.2, "mean_absolute_difference_in_changes_between_members_as_percent_of_their_mean_size": 11.6}, "RPBE against HSE06": {"on_each_member's_sign": {"agree": 3, "disagree": 0, "too_close_to_tell": 1}, "on_each_pair's_order": {"agree": 6, "disagree": 0}, "mean_difference": 0.19, "mean_absolute_difference_as_percent_of_the_mean_size": 55.9, "mean_absolute_difference_in_changes_between_members_as_percent_of_their_mean_size": 12.6}}}, {"quantity": "the top's height over the separated reactants, with the site neutral, any molecule in the gas and any carrier at the band edge of Ge, in eV", "methods_and_checks": ["Plane-wave PAW DFT, with waves that fade out about a cutoff of 510 eV and end at 561, the one k-point (¼, ¼, ¼) and 0.01 eV of Gaussian smearing. A learned potential proposed each route, and r²SCAN and HSE06 each relaxed its ends and its elastic band, unless a member's note says otherwise. The other hybrids are single points on HSE06's path, and the other functionals on r²SCAN's. Each member has its own lowest route, so the partner atoms can differ, as well as what the series changes. A route has a start and an end. Each is this route's own local minimum, with the reactants or the products side by side, and their lowest form can lie well under it. A site alone was relaxed once from the clean stack's structure, with no search for lower forms. Against 10 measured activation energies of H₂'s reaction with dangling bonds and of the H's loss, with zero-point terms, HSE06 was 0.35 eV off on average (16% of their size). That missed our marks, but beat predicting no change between like cases. The others' mean misses were: HISS 0.36 eV (17%), r²SCAN 0.39 eV (18%). At the Si and Ge of a channel, its barriers counted from H₂ in the gas were on average 0.33 eV too low (21%), and its energies to free an H atom 0.48 eV too high (18%). Some of the measured barriers count from H₂ dissolved in the oxide, which could move that first error by 0.1 eV (6%) either way. Those are all in Si, SiGe, SiC or SiO₂, and no other material's, passivant's or step's energy was checked."], "members": [{"member": "HCl", "note": "In HSE06 and r²SCAN the H that is given off ends bonded to Ge123, and not as a free atom.", "HSE06": 1.44, "HISS": 1.37, "LC-ωPBE": 1.49, "r²SCAN": 1.1, "r²SCAN+rVV10": 0.79, "RPBE": 2.09}, {"member": "HF", "note": "In HSE06 and r²SCAN the H that is given off ends bonded to Ge15, and not as a free atom. In HSE06 the program warned that an end may lie above its minimum, which would make the barrier from it too low. In HSE06 the path passes a well of at least 0.47 eV, so it is more than one step, and only one of its tops was climbed. In HSE06 the path dips at least 0.10 eV under its end on that side of the top, so the barrier from that dip is higher.", "HSE06": 1.53, "HISS": 1.58, "LC-ωPBE": 1.51, "r²SCAN": 1.23, "r²SCAN+rVV10": 1.07, "RPBE": 1.76}, {"member": "H₂", "note": "In HSE06 and r²SCAN the end reacted as it relaxed, so it was relaxed again with H194–H195 held apart, at about a learned potential's distance. It is no minimum, and energies that count from it depend on that distance. In HSE06 and r²SCAN the program warned that the band's barrier is doubtful. In HSE06 and r²SCAN no point of the path is higher than its end, which stands for the top.", "HSE06": 1.07, "HISS": 0.91, "LC-ωPBE": 0.94, "r²SCAN": 1.03, "r²SCAN+rVV10": 0.92, "RPBE": 1.56}, {"member": "H₂O", "note": "In HSE06 and r²SCAN the H that is given off ends bonded to Ge15, and not as a free atom. In HSE06 the program warned that an end may lie above its minimum, which would make the barrier from it too low. In HSE06 the path passes a well of at least 0.32 eV, so it is more than one step, and only one of its tops was climbed. In HSE06 the path dips at least 0.27 eV under its end on that side of the top, so the barrier from that dip is higher.", "HSE06": 1.56, "HISS": 1.61, "LC-ωPBE": 1.57, "r²SCAN": 1.23, "r²SCAN+rVV10": 1.01, "RPBE": 1.95}], "agreement": {"margin": 0.05, "all methods": {"on_each_member's_sign": {"agree": 4, "disagree": 0}, "on_each_pair's_order": {"agree": 2, "disagree": 4}}, "HISS against HSE06": {"on_each_member's_sign": {"agree": 4, "disagree": 0}, "on_each_pair's_order": {"agree": 5, "disagree": 0, "too_close_to_tell": 1}, "mean_difference": -0.0325, "mean_absolute_difference_as_percent_of_the_mean_size": 5.9, "mean_absolute_difference_in_changes_between_members_as_percent_of_their_mean_size": 48.1}, "LC-ωPBE against HSE06": {"on_each_member's_sign": {"agree": 4, "disagree": 0}, "on_each_pair's_order": {"agree": 4, "disagree": 0, "too_close_to_tell": 2}, "mean_difference": -0.0225, "mean_absolute_difference_as_percent_of_the_mean_size": 3.8, "mean_absolute_difference_in_changes_between_members_as_percent_of_their_mean_size": 36.5}, "r²SCAN against HSE06": {"on_each_member's_sign": {"agree": 4, "disagree": 0}, "on_each_pair's_order": {"agree": 5, "disagree": 0, "too_close_to_tell": 1}, "mean_difference": -0.253, "mean_absolute_difference_as_percent_of_the_mean_size": 18.0, "mean_absolute_difference_in_changes_between_members_as_percent_of_their_mean_size": 59.6}, "r²SCAN+rVV10 against HSE06": {"on_each_member's_sign": {"agree": 4, "disagree": 0}, "on_each_pair's_order": {"agree": 4, "disagree": 1, "too_close_to_tell": 1}, "mean_difference": -0.453, "mean_absolute_difference_as_percent_of_the_mean_size": 32.3, "mean_absolute_difference_in_changes_between_members_as_percent_of_their_mean_size": 101.9}, "RPBE against HSE06": {"on_each_member's_sign": {"agree": 4, "disagree": 0}, "on_each_pair's_order": {"agree": 3, "disagree": 2, "too_close_to_tell": 1}, "mean_difference": 0.44, "mean_absolute_difference_as_percent_of_the_mean_size": 31.4, "mean_absolute_difference_in_changes_between_members_as_percent_of_their_mean_size": 87.2}}}, {"quantity": "the reaction energy between the separated reactants and products, in eV", "methods_and_checks": ["Plane-wave PAW DFT, with waves that fade out about a cutoff of 510 eV and end at 561, the one k-point (¼, ¼, ¼) and 0.01 eV of Gaussian smearing. A learned potential proposed each route, and r²SCAN and HSE06 each relaxed its ends and its elastic band, unless a member's note says otherwise. The other hybrids are single points on HSE06's path, and the other functionals on r²SCAN's. Each member has its own lowest route, so the partner atoms can differ, as well as what the series changes. A route has a start and an end. Each is this route's own local minimum, with the reactants or the products side by side, and their lowest form can lie well under it. A site alone was relaxed once from the clean stack's structure, with no search for lower forms. Against 10 measured activation energies of H₂'s reaction with dangling bonds and of the H's loss, with zero-point terms, HSE06 was 0.35 eV off on average (16% of their size). That missed our marks, but beat predicting no change between like cases. The others' mean misses were: HISS 0.36 eV (17%), r²SCAN 0.39 eV (18%). At the Si and Ge of a channel, its barriers counted from H₂ in the gas were on average 0.33 eV too low (21%), and its energies to free an H atom 0.48 eV too high (18%). Some of the measured barriers count from H₂ dissolved in the oxide, which could move that first error by 0.1 eV (6%) either way. Those are all in Si, SiGe, SiC or SiO₂, and no other material's, passivant's or step's energy was checked."], "members": [{"member": "HCl", "note": "In HSE06 and r²SCAN the H that is given off ends bonded to Ge123, and not as a free atom.", "HSE06": 0.88, "HISS": 0.66, "LC-ωPBE": 0.67, "r²SCAN": 0.79, "r²SCAN+rVV10": 0.55, "RPBE": 1.62}, {"member": "HF", "note": "In HSE06 and r²SCAN the H that is given off ends bonded to Ge15, and not as a free atom. In HSE06 the program warned that an end may lie above its minimum, which would make the barrier from it too low. In HSE06 the path passes a well of at least 0.47 eV, so it is more than one step, and only one of its tops was climbed. In HSE06 the path dips at least 0.10 eV under its end on that side of the top, so the barrier from that dip is higher.", "HSE06": 0.68, "HISS": 0.5, "LC-ωPBE": 0.47, "r²SCAN": 0.63, "r²SCAN+rVV10": 0.54, "RPBE": 1.12}, {"member": "H₂", "note": "In HSE06 and r²SCAN the end reacted as it relaxed, so it was relaxed again with H194–H195 held apart, at about a learned potential's distance. It is no minimum, and energies that count from it depend on that distance. In HSE06 and r²SCAN the program warned that the band's barrier is doubtful. In HSE06 and r²SCAN no point of the path is higher than its end, which stands for the top.", "HSE06": 0.95, "HISS": 0.81, "LC-ωPBE": 0.82, "r²SCAN": 1.09, "r²SCAN+rVV10": 1.05, "RPBE": 1.31}], "agreement": {"margin": 0.05, "all methods": {"on_each_member's_sign": {"agree": 3, "disagree": 0}, "on_each_pair's_order": {"agree": 1, "disagree": 1, "too_close_to_tell": 1}}, "HISS against HSE06": {"on_each_member's_sign": {"agree": 3, "disagree": 0}, "on_each_pair's_order": {"agree": 3, "disagree": 0}, "mean_difference": -0.18, "mean_absolute_difference_as_percent_of_the_mean_size": 21.5, "mean_absolute_difference_in_changes_between_members_as_percent_of_their_mean_size": 29.6}, "LC-ωPBE against HSE06": {"on_each_member's_sign": {"agree": 3, "disagree": 0}, "on_each_pair's_order": {"agree": 3, "disagree": 0}, "mean_difference": -0.183, "mean_absolute_difference_as_percent_of_the_mean_size": 21.9, "mean_absolute_difference_in_changes_between_members_as_percent_of_their_mean_size": 29.6}, "r²SCAN against HSE06": {"on_each_member's_sign": {"agree": 3, "disagree": 0}, "on_each_pair's_order": {"agree": 3, "disagree": 0}, "mean_difference": 0.0, "mean_absolute_difference_as_percent_of_the_mean_size": 11.2, "mean_absolute_difference_in_changes_between_members_as_percent_of_their_mean_size": 85.2}, "r²SCAN+rVV10 against HSE06": {"on_each_member's_sign": {"agree": 3, "disagree": 0}, "on_each_pair's_order": {"agree": 2, "disagree": 0, "too_close_to_tell": 1}, "mean_difference": -0.123, "mean_absolute_difference_as_percent_of_the_mean_size": 22.7, "mean_absolute_difference_in_changes_between_members_as_percent_of_their_mean_size": 159.3}, "RPBE against HSE06": {"on_each_member's_sign": {"agree": 3, "disagree": 0}, "on_each_pair's_order": {"agree": 2, "disagree": 1}, "mean_difference": 0.513, "mean_absolute_difference_as_percent_of_the_mean_size": 61.4, "mean_absolute_difference_in_changes_between_members_as_percent_of_their_mean_size": 140.7}}}]}